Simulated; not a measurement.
{"formula": "Ba2Ca2Bi3", "space_group": "C2/m", "property": "spin–orbit splittings at the band edges", "method": {"name": "r²SCAN with spin–orbit coupling", "program": "dft", "known_error": "In our tests on 11 semiconductors with no atom heavier than tellurium, r²SCAN's split-off energies were typically 5% under the measured ones (in Carrier and Wei, arXiv:cond-mat/0403409), while its gaps are usually too narrow, and its spin splittings have had only one test against measurement (Sakano et al., arXiv:1205.3005)."}, "notes": ["The bands, and so the gap, were made self-consistent with spin–orbit coupling, with no atom moved.", "The crystal has an inversion, which with time reversal keeps every level twofold, so no band's spins are split.", "Coordinates of k are in the reciprocal axes of the conventional cell.", "The remaining notes are on the crystal's structure and ground state.", "The ground state's two gaps alone don't show whether spin–orbit coupling has inverted the bands.", "Without spin–orbit coupling, the gap in r²SCAN+rVV10 of a compound of Pb, Bi or Po can be far wider than the real one, as it is in PbTe and Bi₂Te₃.", "With spin–orbit coupling a gap in r²SCAN+rVV10 is usually too narrow, unless the bands are inverted, so it needn't be nearer the real one than the gap without."], "caution": "Some of these results are doubtful; see the notes after them.", "values": {"r²SCAN_gap_without_the_coupling_eV": 0.69, "r²SCAN_gap_with_the_coupling_eV": 0.46, "valence_top_at": "zone-boundary point k = (1, 0, 0)", "conduction_bottom_at": "near k = (0.25, 0, 0.21)", "valence_spin_splitting_meV": 0, "valence_spin_splitting_coefficient_α_eV_Å": 0, "conduction_spin_splitting_meV": 0, "conduction_spin_splitting_coefficient_α_eV_Å": 0}, "structure": {"cell": {"a": 18.502, "b": 5.262, "c": 14.513, "beta": 127.23}, "sites": [["Ba", "4i", 0.1109, 0, 0.4626], ["Ba", "4i", 0.2302, 0, 0.8236], ["Ca", "4i", 0.0917, 0, 0.1641], ["Ca", "4i", 0.4439, 0, 0.1743], ["Bi", "4i", 0.1312, 0, 0.9784], ["Bi", "4i", 0.3464, 0, 0.6847], ["Bi", "4i", 0.4141, 0, 0.3756]], "relaxed_in": "r²SCAN+rVV10", "starting_structure": "a calculated one from the Alexandria database"}, "ground_state": {"method": "r²SCAN+rVV10", "program": "dft", "energy_above_hull_meV_per_atom": 45, "magnetic_order": "none"}, "notes_on_the_results": {"notes": ["In so narrow a gap the coupling may have inverted the bands, which this calculation doesn't check.", "Without the coupling, neither edge is a threefold level that lies clear of the other bands, so no split-off energy is given."]}, "run_times": {"this_property": ["r²SCAN single point, 2 runs (14 atoms): 9 s (20 k-points) and 34 s (81 k-points) on 4 vCPUs (Intel Xeon).", "r²SCAN single point with band energies (14 atoms, 48 k-points, bands at 88 k-points): 30 s on 16 vCPUs (AMD EPYC).", "r²SCAN single point with band energies (14 atoms, 48 k-points, bands at 32 k-points): 34 s on 4 vCPUs (Intel Xeon 6975P-C).", "r²SCAN+SOC single point with band energies (14 atoms, 30 k-points, with a search for the band edges over many further k-points): 35 s on 16 vCPUs (AMD EPYC).", "Together these used 22 vCPU-minutes."]}}